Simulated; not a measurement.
{"formula": "MgPdPtSn", "space_group": "F-43m", "property": "band gap", "method": {"name": "HSE06, without phonons or spin–orbit coupling", "program": "dft", "known_error": "In our tests HSE06 closed several narrow gaps, of up to 0.3 eV, and an optical one of 0.75 eV. A zero can also be false where the real crystal has a lower symmetry."}, "values": {"band_gap_eV": 0.0, "band_gap_with_spin_orbit_eV": null}, "structure": {"cell": {"a": 6.446}, "sites": [["Mg", "4a", 0, 0, 0], ["Pd", "4c", 0.25, 0.25, 0.25], ["Pt", "4d", 0.75, 0.75, 0.75], ["Sn", "4b", 0.5, 0.5, 0.5]], "relaxed_in": "r²SCAN", "starting_structure": "a calculated one from the Alexandria database"}, "ground_state": {"method": "r²SCAN", "program": "dft", "energy_above_hull_meV_per_atom": 35, "band_gap_eV": 0.0, "band_gap_with_spin_orbit_eV": 0.0, "magnetic_order": "none"}, "notes_on_the_results": {"notes": ["HSE06 with spin–orbit coupling wasn't run, since so plain a metal would have no gap with it either."]}, "run_times": {"this_property": ["HSE06 single point with band energies (4 atoms, 6×6×6 k-mesh, bands at 4 k-points): 10 s on 16 vCPUs (AMD EPYC)."]}}